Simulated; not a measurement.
{"formula": "CaBiCuS3", "space_group": "P2_1/m", "property": "Seebeck coefficient against doping and temperature", "of": {"carriers": "electrons"}, "method": {"name": "Boltzmann equation at a constant relaxation time, on r²SCAN's bands with spin–orbit coupling", "program": "The DFT code and BoltzTraP2 26.3.1", "known_error": "In our tests on 18 doped crystals with gaps under 1 eV in r²SCAN, it missed 76 measured coefficients by 24 μV/K in the median, and nine in ten by under 100. Our checks add no k-points between the lines that a note describes, so a value can occasionally be off by several times what they show, above all where many bands cross near an edge, as in a supercell."}, "notes": ["The undoped values hang on the gap, and the coefficient above all on the assumption that electrons and holes have the same relaxation time. At 300 K they hold only for a perfect crystal, since a real one's defects can outnumber so few carriers.", "Each mass is that of one parabolic band with as many electrons and the same conductivity or Seebeck coefficient. Those are of the electrons alone, and count the undoped crystal's own among them.", "While one sign of carrier conducts, the coefficient depends on how the relaxation time changes with energy, and not on its length. The second set of values has scattering in proportion to the density of states, which in doped crystals missed measurements by more, nearly always falling short, and sometimes had the wrong sign.", "The highest power factor is sought among the dopings of 10¹⁷ to 10²¹ per cm³ that give the coefficient the carriers' own sign, and leave the Fermi level within 0.5 eV of the gap.", "Doping only moves the Fermi level in the static crystal's bands, which is crude at 10²¹ per cm³. Phonon drag and polarons are left out, and whether the crystal can be so doped or so heated isn't calculated.", "The remaining notes are on the crystal's structure and ground state.", "r²SCAN puts Cu's and Ag's filled d levels too high, so such a compound's gap is typically 0.6 to 1.1 eV too narrow, and can close.", "With spin–orbit coupling a gap in r²SCAN is usually too narrow, so it needn't be nearer the real one than the gap without."], "caution": "Some of these results are doubtful; see the notes after them.", "values": {"net_doping_per_cm3": [1e+18, 1e+19, 1e+20, 1e+21], "seebeck_coefficient_microvolt_per_K": {"300 K": [-519, -322, -131, -27], "600 K": [-350, -388, -201, -57], "900 K": [-96, -220, -243, -84]}, "seebeck_coefficient_with_scattering_by_density_of_states_microvolt_per_K": {"300 K": [-492, -295, -105, 34], "600 K": [-429, -352, -158, 2], "900 K": [-191, -258, -197, -31]}, "seebeck_coefficient_by_axis_microvolt_per_K": {"best conducting": {"300 K": [-521, -323, -133, -24], "600 K": [-288, -387, -201, -50], "900 K": [-23, -166, -238, -73]}, "second": {"300 K": [-515, -317, -125, -30], "600 K": [-546, -387, -194, -75], "900 K": [-428, -400, -252, -110]}, "third": {"300 K": [-523, -327, -160, -61], "600 K": [-570, -452, -266, -84], "900 K": [-373, -403, -300, -106]}}, "conductivity_over_relaxation_time_1e18_per_ohm_m_s": {"300 K": [0.039, 0.38, 3.5, 16], "600 K": [0.054, 0.3, 2.8, 14], "900 K": [0.37, 0.44, 2.1, 13]}, "conductivity_over_relaxation_time_by_axis_1e18_per_ohm_m_s": {"best conducting": {"300 K": [0.083, 0.82, 7.6, 35], "600 K": [0.12, 0.65, 6.0, 31], "900 K": [0.9, 1.0, 4.6, 27]}, "second": {"300 K": [0.032, 0.31, 2.8, 10], "600 K": [0.035, 0.23, 2.1, 10], "900 K": [0.18, 0.28, 1.6, 10]}, "third": {"300 K": [0.0017, 0.017, 0.16, 2.2], "600 K": [0.0028, 0.018, 0.18, 1.9], "900 K": [0.02, 0.029, 0.18, 1.6]}}, "undoped_seebeck_coefficient_microvolt_per_K": {"300 K": -339, "600 K": -142, "900 K": -78}, "undoped_seebeck_coefficient_with_scattering_by_density_of_states_microvolt_per_K": {"300 K": -818, "600 K": -336, "900 K": -180}, "undoped_seebeck_coefficient_by_axis_microvolt_per_K": {"best conducting": {"300 K": -162, "600 K": -44, "900 K": -4}, "second": {"300 K": -1072, "600 K": -587, "900 K": -430}, "third": {"300 K": -857, "600 K": -536, "900 K": -366}}, "undoped_conductivity_over_relaxation_time_1e18_per_ohm_m_s": {"300 K": 7.7e-05, "600 K": 0.042, "900 K": 0.36}, "undoped_conductivity_over_relaxation_time_by_axis_1e18_per_ohm_m_s": {"best conducting": {"300 K": 0.00019, "600 K": 0.1, "900 K": 0.89}, "second": {"300 K": 4.3e-05, "600 K": 0.021, "900 K": 0.17}, "third": {"300 K": 2.6e-06, "600 K": 0.0017, "900 K": 0.02}}, "undoped_carriers_of_each_sign_per_cm3": {"300 K": 1300000000000000.0, "600 K": 8.9e+17, "900 K": 9.9e+18}, "fermi_level_above_the_conduction_band_bottom_eV": {"300 K": [-0.1, -0.04, 0.04, 0.22], "600 K": [-0.23, -0.13, 0.0, 0.21], "900 K": [-0.25, -0.21, -0.06, 0.18]}, "conductivity_mass_in_electron_masses": {"300 K": [0.73, 0.73, 0.79, 1.8], "600 K": [0.94, 0.95, 1.0, 1.9], "900 K": [1.3, 1.3, 1.3, 2.2]}, "seebeck_mass_in_electron_masses": {"300 K": [1.2, 1.2, 1.1, 0.9], "600 K": [1.1, 1.1, 1.0, 0.97], "900 K": [1.1, 1.1, 1.0, 0.98]}, "highest_power_factor_over_relaxation_time_1e10_W_per_m_K2_s": {"300 K": 6.5, "600 K": 11, "900 K": 15}, "doping_at_that_power_factor_per_cm3": {"300 K": 6e+19, "600 K": 1e+20, "900 K": 3e+20}, "seebeck_coefficient_at_that_power_factor_microvolt_per_K": {"300 K": -170, "600 K": -176, "900 K": -175}, "gap_of_these_bands_eV": 0.59}, "structure": {"cell": {"a": 8.256, "b": 3.881, "c": 8.512, "beta": 101.06}, "sites": [["Ca", "2e", 0.1717, 0.25, 0.2329], ["Bi", "2e", 0.6644, 0.25, 0.1734], ["Cu", "2e", 0.0818, 0.25, 0.5799], ["S", "2e", 0.099, 0.25, 0.8647], ["S", "2e", 0.5873, 0.25, 0.8367], ["S", "2e", 0.789, 0.25, 0.5041]], "relaxed_in": "r²SCAN", "starting_structure": "a calculated one from the Alexandria database"}, "ground_state": {"method": "r²SCAN", "program": "dft", "energy_above_hull_meV_per_atom": 57, "magnetic_order": "none"}, "notes_on_the_results": {"notes": ["The undoped crystal's own electrons and holes change the coefficient by 10 μV/K or more up to 10¹⁸ per cm³ at 600 K and up to 10¹⁹ at 900 K, and the second set's often at heavier doping and lower temperature too. Those values hang on the gap, and on giving electrons and holes the same relaxation time. r²SCAN usually makes a gap too narrow. HSE06 gives these bands a gap of 1.22 eV.", "The bands have a gap of 0.59 eV, against a gap of 1.33 eV without spin–orbit coupling.", "Within 0.3 eV of their bottom, the conduction bands have minima at the zone-boundary point k = (0.5, 0, −0.5) (one valley). Here k is in the reciprocal axes of the conventional cell. Valleys with a barrier of under 15 meV between them count as one. Where two bands cross, the interpolation can make the crossing look like a valley.", "The sums count the calculated bands' states within 1.2 eV of the band edges, with BoltzTraP2's limit on the Fermi function's argument (fd._FD_XMAX) set to 60. For the second set, our script finds the mean squared velocity at each energy in bins of 0.005 meV, on up to eight randomly shifted k-meshes.", "BoltzTraP2 interpolated the bands from 443 k-points that symmetry leaves distinct, and misses further points near the edges by about 1 meV. The crystal's lattice planes lie up to 8.4 Å apart, so each k-point near a band edge was put on a line of 12 across the zone, at right angles to those planes. As a check, the sums were repeated with lines of half as many, and with a Fourier series that is smoother from one line to the next, each time with other random shifts. That changes the given tables of Seebeck coefficients and conductivities by 1% or less, with a coefficient's size taken as at least 86 μV/K and at most 500.", "The values without an axis are for grains of all orientations side by side. In so low a symmetry the axes are the conductivity's principal ones, which are found anew at each doping and temperature. It can conduct under 5% as well along the third as it does at best, so the coefficient there is of little use, and a few carriers of the other sign can set it."]}, "run_times": {"this_property": ["r²SCAN+SOC single point with band energies, 3 runs (12 atoms, 36 k-points): from 19 s (bands at 107 k-points) to 48 s (bands at 48 k-points) on 16 vCPUs, summing to 86 s.", "r²SCAN+SOC single point with band energies, 2 runs (12 atoms, 36 k-points): 56 s (bands at 126 k-points) and 3.1 min (bands at 127 k-points) on 16 vCPUs (Intel Xeon).", "BoltzTraP2, band interpolation and Boltzmann transport, 3 runs (12 atoms, 8 bands): from 7 s (443 irreducible k-points) to 10 s (259 irreducible k-points) on 4 vCPUs (AMD EPYC), summing to 26 s.", "BoltzTraP2, band interpolation and search for valleys (12 atoms, 8 bands, 196 irreducible k-points): 3 s on 4 vCPUs (AMD EPYC).", "Together these used 89 vCPU-minutes."]}}